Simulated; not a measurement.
{"formula": "LuIr2", "space_group": "Fd-3m", "property": "electron–phonon coupling and superconductivity", "method": {"name": "Harmonic phonons and their coupling to the electrons by linear response in PBEsol, with spin–orbit coupling, and then the isotropic Eliashberg equations, with an assumed μ* of 0.13, the conventional value (arXiv:cond-mat/9604124), which we take at the phonons' root mean square energy", "program": "dft", "known_error": "In our tests on 11 heavy superconductors it gave 0.4 to 3.4 times the measured transition temperatures, and typically 0.8 times."}, "notes": ["The mesh of phonons stands for a supercell 13 Å wide. The electrons' smearing of 0.4 eV, with which the phonons were calculated, can hide a weak charge-density wave. For the sums over the Fermi surface, the phonons and their coupling were interpolated onto a much denser mesh.", "Our own script gets the gap at 0 K, which is Δ and not 2Δ, from the isotropic transition by Mitrović's fit, the coherence length from that gap, and the penetration depth from λ and the plasma energy, as means over directions for a crystal without defects.", "It's in PBEsol since we don't run r²SCAN's linear response with spin–orbit coupling.", "The remaining notes are on the crystal's structure and ground state.", "A real form can lie above another if it is made at high pressure or temperature. DFT can also misrank two forms, as r²SCAN puts rutile above anatase, and hcp Co above bcc."], "caution": "Some of these results are doubtful; see the notes after them.", "values": {"electron_phonon_coupling_lambda": 0.55, "lambda_by_the_element_that_moves": {"Lu": 0.14, "Ir": 0.4}, "three_lowest_branches_share_of_lambda_percent": 17, "most_strongly_coupled_share_of_the_zone_that_gives_half_of_lambda_percent": 39, "superconducting_temperature_K": 1.4, "superconducting_temperature_at_other_mu_star_K": {"0.10": 2.1, "0.16": 0.78}, "superconducting_temperature_anisotropic_K": 1.5, "superconducting_temperature_by_mcmillans_formula_K": 1.5, "superconducting_temperature_by_allen_and_dynes_formula_K": 1.5, "superconducting_gap_meV": 0.21, "gap_spread_percent": 48, "london_penetration_depth_nm": 110, "coherence_length_nm": 130, "sommerfeld_coefficient_with_phonon_enhancement_mJ_per_K2_per_mol_of_formula_units": 9.2, "states_of_both_spins_at_fermi_level_per_eV_per_atom": 0.84, "plasma_energy_eV": 2.3, "root_mean_square_fermi_speed_1e6_m_per_s": 0.2, "coupling_weighted_logarithmic_mean_phonon_energy_meV": 12, "coupling_weighted_root_mean_square_phonon_energy_meV": 14, "lambda_times_mean_square_phonon_energy_meV2": 99, "phonon_energy_below_which_half_of_lambda_lies_meV": 11, "highest_phonon_energy_meV": 30}, "measured": ["The measured superconducting critical temperature is 2.47 K (quoted by Górnicka et al., Scientific Reports, 2023).", "Measured: superconducting temperature 2.47 K (C15)."], "structure": {"origin_choice": 2, "cell": {"a": 7.463}, "sites": [["Lu", "8a", 0.125, 0.125, 0.125], ["Ir", "16d", 0.5, 0.5, 0.5]], "relaxed_in": "r²SCAN", "starting_structure": "a measured one from the Crystallography Open Database"}, "ground_state": {"method": "r²SCAN", "program": "dft", "energy_above_hull_meV_per_atom": 21, "magnetic_order": "none"}, "notes_on_the_results": {"notes": ["The values aren't for the structure given, but for the one to which it relaxes again in PBEsol without spin–orbit coupling, where its volume is 1.5% smaller.", "The density of states is averaged over much less than 0.1 eV, and a mean over that range differs from it.", "The anisotropic transition temperature is from equations that let the gap vary over the Fermi surface, and follow the density of states away from the Fermi level. At a quarter of that temperature, the middle 90% of the states at the Fermi level have gaps of 0.18 to 0.28 meV, a spread of 48% of their mean.", "With an eighth of the points on the mesh for the Fermi surface, λ comes out within 1%, and the transition within 0.1 K. The density of states on the mesh for the Fermi surface is 9% below the converged one, so λ is probably about as much too low. The figure that is given for the states at the Fermi level is the converged one, and not the mesh's. There were 2 runs, in which the phonons' mesh, the k-points and the Fermi surface's mesh stood for supercells of the following widths. At 13, 39 and 103 Å, the Fermi surface wasn't well resolved, and λ was 0.55. The run at 13, 39 and 154 Å gave this result. The phonons' own mesh wasn't refined. At q = (0.5, 0.5, 0.5) in the reciprocal axes of the cell that is given, where a distortion would double the primitive cell, the phonons are merely interpolated, so an instability there could be missed.", "The remaining notes are on the crystal's structure and ground state.", "The crystal lies 21 meV per atom above another structure of this formula, one from OQMD in space group P6_3/mmc.", "Spin–orbit coupling takes the ground state's density of states at the Fermi level from 0.55 to 0.68 per eV per atom."]}, "run_times": {"this_property": ["PBEsol single point, 2 runs (6 atoms): 5 s (5×5×5 k-mesh) and 9 s (1,024 k-points) on 4 vCPUs (Intel Xeon).", "PBEsol relaxation (6 atoms, 7×7×7 k-mesh, 5 steps): 11 s on 4 vCPUs (Intel Xeon).", "PBEsol+SOC DFPT electron–phonon coupling with its ground state, Boltzmann resistivity and Eliashberg equations, 2 runs (6 atoms, 432 k-points, 16-point q-mesh): 67 min (8,192-point fine k- and q-mesh) and 71 min (27,648-point fine k- and q-mesh) on 60 vCPUs (Intel Xeon).", "Together these used 138 vCPU-hours."]}}